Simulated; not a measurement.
{"formula": "Mg2PtZn3", "space_group": "R-3m", "property": "surface energy and work function", "of": {"face": "(1 0 -1 1)", "terminations": ["half a plane of Mg, with Zn at 0.54 Å beneath it as cut", "half a plane of Mg, with PtZn2 at 1.54 Å beneath it as cut"]}, "method": {"name": "r²SCAN on a slab", "program": "dft", "known_error": "In our r²SCAN tests, work functions were 0.2 eV too low on average and up to 0.7 (37 faces of 16 crystals), and five elements' mean surface energies within 21% of measurement; compounds' are untested."}, "notes": ["The surface stress is rough: in our test on one face of a metal, it went from 0.8 to 1.9 N/m with the mesh and the thickness.", "The cut leaves half of one plane on each side, and a face that ends in a whole plane can have very different values.", "The cut breaks 28.3 Mg–Zn (3.00 to 3.03 Å), 10.9 Mg–Pt (2.97 Å), 8.7 Mg–Mg (3.09 to 3.30 Å), 8.7 Zn–Zn (2.54 Å) and 4.4 Pt–Zn (2.59 Å) bonds per nm², for the two new faces together.", "The slab's two sides differ, so its energy and stress are their means, and any pair of numbers is in the order of the terminations.", "The slab is bare and stoichiometric. A learned potential (PET-OMat) chose its cut and starting positions, from which r²SCAN relaxed it, with its middle held. A reconstruction may have been missed, and no other thickness was tried.", "The values leave out spin–orbit coupling."], "values": {"mean_surface_energy_J_per_m2": 1.25, "work_function_eV": [4.11, 3.85], "mean_tensile_surface_stress_averaged_over_directions_N_per_m": 1.3, "outer_atoms_move_out_from_slab_middle_A": [{"Mg": -0.13}, {"Mg": -0.32}]}, "structure": {"cell": {"a": 5.077, "c": 12.81}, "sites": [["Mg", "6c", 0, 0, 0.3712], ["Pt", "3a", 0, 0, 0], ["Zn", "9d", 0.5, 0, 0.5]], "relaxed_in": "r²SCAN", "starting_structure": "a calculated one from the Alexandria database", "slab": {"atoms": 48, "thickness_A": 16.6, "surface_cell": {"a": 5.18, "b": 8.85, "gamma": 91.3}}}, "ground_state": {"method": "r²SCAN", "program": "dft", "energy_above_hull_meV_per_atom": 0, "magnetic_order": "none"}, "notes_on_the_results": {"notes": ["Another cut of this face gives 1.28 J/m², as the mean of its two sides.", "Another cut of this face gives 1.29 J/m².", "The remaining notes are on the crystal's structure and ground state.", "The crystal's relaxation began in space group C2/m with 6 atoms in the primitive cell, and ended within 0.03 Å of the higher symmetry of space group R-3m."]}, "run_times": {"this_property": ["The learned potential PET-OMat, first guess at the structure, which DFT may not use (6 atoms): 9 s on 4 vCPUs (Intel Xeon).", "The learned potential PET-OMat, screening and relaxations of candidate slabs, 4 runs (at most 112 atoms): from 52 s (1 face) to 3.5 min (12 faces) on 16 vCPUs (AMD EPYC), summing to 6.6 min.", "r²SCAN relaxation in a fixed cell, 7 runs (cell with vacuum): from 40 s (24 atoms, 56 k-points, 5 steps) to 2.1 min (48 atoms, 35 k-points, 5 steps) on 16 vCPUs, summing to 9.7 min.", "r²SCAN single point, 5 runs: from 45 s (6 atoms, 1,936 k-points) to 17 min (24 atoms, 121 k-points, cell with vacuum) on 4 vCPUs, summing to 28 min.", "r²SCAN single point, 9 runs: from 18 s (6 atoms, 2,178 k-points) to 3.1 min (48 atoms, 77 k-points, cell with vacuum) on 16 vCPUs, summing to 12 min.", "Together these used 9.4 vCPU-hours.", "These runs were for 7 cuts of its faces together."]}}